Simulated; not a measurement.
{"material": "amorphous SiO₂/largely crystalline HfO₂ with an oxide layer of 75% Li and 25% Pb", "family": "dipole layers between amorphous silica and largely crystalline hafnia", "design": {"dopant": "Li", "codopant": "Pb", "share": 25}, "added_cations_1e14_per_cm2": {"Li": 5.44, "Pb": 1.81}, "method": "Learned potentials made this structure. NEP89 quenched the two films, and PET-MAD relaxed them, and then, with every mass set to 25 u, melted the middle of the stack at 5000 K, held it at 3200 K for 4.5 ps, cooled it to 1400 K in 9 ps and then to 100 K, and relaxed it. r²SCAN at 500 eV (PAW, Γ point, dipole correction) then relaxed it for up to 12 steps, towards 0.12 eV/Å. Atoms tagged 0 stayed where the potentials put them, and those tagged 2 moved as one body. The undoped stacks' and crystalline oxides' values were calculated beforehand in the DFT code, with the same PAW files. A threshold shift is the vacuum step of a blank, which is the same stack with a layer of HfO₂, less this stack's.", "check_against_measurements": "This method missed its check: for six elements, differences between mean shifts were 0.32 V off, where 0.25 was allowed and predicting no change gives 0.44. That supports a large change's direction, and not its size. The other quantities are unchecked. No measured shift was compared for Li. No measured shift was compared for Pb.", "limits": "There is no silicon channel, gate metal or fixed charge, and the layer was put at the interface by hand. The potentials have no explicit long-range electrostatics. PET-MAD's energies favour large dipoles more than r²SCAN's do, so it probably exaggerates differences between layers. The slab's free faces can set its gap. The melt's height is fixed by an assumed volume for each oxide, which the added thickness mostly repeats.", "note": "This is one small glass. Its step scatters from glass to glass by 0.6 to 1.2 V, depending on the layer, so only the mean of many is a prediction. A state's shares are as the DFT code divides it among the atoms, and another division would give other shares.", "zero_of_the_shifts": "The blank only adds HfO₂ to HfO₂, which should shift nothing, yet its vacuum step lies 0.26 ± 0.05 V from that of the stack with no layer, for an unknown cause. So the zero of these shifts is unsure by about that much, and those from the blank were mostly more negative than the measured ones.", "threshold_shift_of_all_cells_V": {"mean": -0.996, "standard_error": 0.079, "cells": 126, "mean_from_the_stack_with_no_layer": -0.726}, "r2SCAN": {"vacuum_step_hafnia_less_silica_eV": -1.457, "slab_gap_eV": 2.945, "highest_filled_state_shares": {"O": 0.95, "Si": 0.04, "Hf": 0.0, "Li": 0.02, "Pb": 0.0}, "lowest_empty_state_shares": {"O": 0.45, "Si": 0.01, "Hf": 0.13, "Li": 0.01, "Pb": 0.4}, "threshold_shift_V": -0.22, "largest_force_left_eV_per_angstrom": 0.117, "dopants": {"Li": {"effective_coordination_number": 2.83, "oxygen_bond_angstrom": 1.924, "share_of_its_oxygens_on_Si": 0.72, "share_of_its_oxygens_on_Hf": 0.44}, "Pb": {"effective_coordination_number": 4.1, "oxygen_bond_angstrom": 2.424, "share_of_its_oxygens_on_Si": 0.57, "share_of_its_oxygens_on_Hf": 0.43}}, "Si_O_Si_bridges": 40, "oxygens_on_one_Si": 17, "O_O_bonds": 0}, "structure_from_the_learned_potentials": {"cell_angstrom": [10.5, 10.5, 28.0], "elements": "O O O O Si O O Si Si Si O O Si O O O O Si Si O O O O O Si Si O Si O O O O O Si Si Si O Si Si Si Si O O O O O O Si O O O O O O O O O O Si Si Si O O Si O O Si O O O Si O O O Hf O O Hf O O O Hf O O Hf O Hf Hf O O O O Hf Hf Hf O O O Hf Hf O O O O O O O Hf Hf Hf Hf O O Hf Hf O O O O Hf O O Hf Hf O Hf O Hf O O O Hf O O O O O O Hf O O O O O Li O O Pb Pb Li O O Li O Li Li Li", "tags": "0100101111100111011011101001101010000000011100100110101000010000011011102121121212222122211211122112222222111111122211111211211212121212222212111111111111111", "positions_angstrom": [[6.782, 2.084, 7.479], [9.065, 8.015, 11.025], [2.41, 1.189, 8.276], [6.141, 0.869, 5.239], [8.701, 8.076, 12.661], [6.708, 7.78, 6.508], [4.643, 7.437, 12.05], [10.481, 2.325, 11.079], [10.421, 5.076, 9.746], [3.424, 4.786, 14.364], [9.33, 3.572, 17.103], [4.824, 8.987, 5.36], [7.979, 6.825, 6.926], [6.229, 4.55, 11.44], [4.585, 6.299, 9.654], [0.935, 5.976, 10.566], [10.348, 5.186, 8.161], [2.122, 10.454, 10.49], [8.323, 7.105, 9.848], [9.706, 1.882, 7.882], [1.041, 1.089, 10.669], [2.386, 3.536, 14.556], [8.857, 5.577, 10.149], [5.014, 4.557, 7.676], [4.948, 10.431, 10.643], [10.426, 5.354, 6.546], [1.465, 5.712, 6.094], [0.965, 3.466, 13.699], [1.931, 9.183, 9.477], [2.702, 5.34, 8.372], [0.206, 3.498, 9.969], [10.083, 3.88, 5.989], [3.703, 4.854, 12.714], [9.359, 0.531, 8.716], [7.016, 2.098, 5.866], [4.957, 0.007, 5.967], [5.346, 5.989, 5.418], [6.513, 0.741, 8.336], [1.21, 9.049, 8.0], [5.143, 7.518, 6.027], [9.977, 2.309, 6.335], [6.816, 7.266, 10.341], [7.122, 4.56, 18.062], [9.204, 2.816, 11.991], [9.336, 6.486, 6.05], [7.905, 10.429, 8.355], [3.556, 0.71, 10.45], [2.366, 6.455, 7.244], [0.948, 1.643, 6.0], [4.911, 8.952, 9.975], [6.036, 0.899, 9.896], [7.331, 5.355, 7.115], [7.82, 6.828, 13.358], [8.602, 1.874, 5.526], [5.055, 2.727, 12.906], [1.222, 7.476, 7.79], [6.362, 3.542, 5.466], [3.753, 7.246, 6.89], [2.174, 0.802, 6.68], [5.24, 7.445, 10.538], [5.979, 4.816, 6.396], [10.334, 9.829, 8.275], [5.356, 10.391, 7.565], [4.13, 4.898, 8.992], [1.809, 9.721, 6.652], [10.179, 7.937, 13.314], [4.83, 3.986, 11.815], [3.577, 0.885, 5.86], [9.257, 1.083, 10.25], [3.969, 3.827, 10.269], [7.823, 5.853, 14.678], [8.545, 7.534, 8.245], [7.731, 5.541, 20.934], [7.094, 6.287, 16.105], [2.479, 6.66, 21.231], [1.019, 7.31, 16.484], [4.239, 4.065, 18.069], [9.481, 1.409, 21.232], [2.761, 9.116, 17.661], [7.729, 8.067, 20.742], [9.705, 6.484, 18.741], [4.229, 4.077, 22.331], [4.221, 2.82, 20.748], [5.98, 8.033, 22.694], [2.479, 1.412, 21.232], [0.351, 1.072, 16.624], [5.981, 6.659, 21.226], [4.229, 9.326, 22.329], [2.482, 5.226, 22.761], [9.362, 5.945, 15.35], [5.094, 10.234, 12.245], [0.726, 8.067, 20.745], [7.522, 0.013, 18.701], [2.983, 8.127, 15.95], [4.374, 2.176, 18.231], [5.983, 5.225, 22.754], [0.728, 2.818, 20.75], [5.941, 9.398, 18.376], [5.901, 2.897, 14.714], [5.981, 1.409, 21.231], [9.48, 2.782, 22.702], [2.477, 8.034, 22.7], [5.98, 10.473, 22.757], [2.481, 10.475, 22.758], [4.229, 0.294, 20.939], [7.729, 2.817, 20.747], [7.359, 4.337, 14.401], [9.248, 1.987, 15.951], [3.754, 8.905, 12.999], [0.646, 0.717, 18.476], [4.362, 8.189, 18.705], [2.74, 6.173, 14.842], [5.666, 6.644, 19.042], [0.73, 9.322, 22.329], [7.73, 9.322, 22.328], [9.481, 10.472, 22.759], [2.578, 1.389, 18.915], [2.569, 6.957, 19.146], [8.094, 0.404, 16.9], [0.679, 6.707, 14.533], [8.092, 9.49, 13.1], [7.73, 0.292, 20.94], [8.728, 5.417, 17.346], [5.451, 5.461, 17.417], [9.479, 8.03, 22.697], [0.84, 7.693, 18.489], [0.656, 5.06, 13.454], [7.732, 4.075, 22.327], [6.192, 1.518, 19.031], [9.479, 5.224, 22.756], [1.226, 2.889, 12.216], [0.73, 4.074, 22.334], [4.396, 7.135, 16.908], [5.979, 2.785, 22.699], [9.318, 1.306, 19.128], [0.73, 0.291, 20.939], [0.732, 5.539, 20.94], [2.479, 2.784, 22.704], [9.482, 6.658, 21.227], [4.221, 8.069, 20.745], [10.434, 9.415, 18.474], [4.229, 5.543, 20.94], [2.149, 9.572, 11.891], [7.484, 1.616, 14.698], [1.064, 7.761, 10.653], [1.992, 8.424, 14.173], [5.04, 1.986, 16.338], [6.825, 9.855, 15.145], [7.653, 1.244, 12.008], [0.795, 9.467, 13.217], [10.348, 2.655, 14.489], [4.381, 9.122, 14.86], [8.024, 4.43, 11.595], [4.773, 4.594, 15.264], [7.78, 3.035, 18.94], [2.706, 2.333, 9.593], [1.87, 4.835, 11.674]]}, "structure_after_r2SCAN": {"cell_angstrom": [10.5, 10.5, 28.0], "elements": "O O O O Si O O Si Si Si O O Si O O O O Si Si O O O O O Si Si O Si O O O O O Si Si Si O Si Si Si Si O O O O O O Si O O O O O O O O O O Si Si Si O O Si O O Si O O O Si O O O Hf O O Hf O O O Hf O O Hf O Hf Hf O O O O Hf Hf Hf O O O Hf Hf O O O O O O O Hf Hf Hf Hf O O Hf Hf O O O O Hf O O Hf Hf O Hf O Hf O O O Hf O O O O O O Hf O O O O O Li O O Pb Pb Li O O Li O Li Li Li", "tags": "0100101111100111011011101001101010000000011100100110101000010000011011102121121212222122211211122112222222111111122211111211211212121212222212111111111111111", "positions_angstrom": [[6.782, 2.084, 7.479], [9.169, 8.014, 10.96], [2.41, 1.189, 8.276], [6.141, 0.869, 5.239], [8.926, 8.041, 12.611], [6.708, 7.78, 6.508], [4.757, 7.418, 12.042], [10.601, 2.314, 11.057], [10.493, 5.061, 9.738], [3.7, 4.725, 14.274], [9.663, 3.432, 17.011], [4.824, 8.987, 5.36], [7.979, 6.825, 6.926], [6.389, 4.477, 11.26], [4.596, 6.304, 9.649], [1.03, 5.95, 10.543], [10.348, 5.186, 8.161], [2.194, 10.429, 10.468], [8.386, 7.077, 9.838], [9.706, 1.882, 7.882], [1.083, 1.023, 10.678], [2.667, 3.471, 14.463], [8.943, 5.565, 10.172], [5.014, 4.557, 7.676], [5.011, 10.433, 10.619], [10.426, 5.354, 6.546], [1.465, 5.712, 6.094], [1.249, 3.413, 13.61], [1.96, 9.167, 9.46], [2.702, 5.34, 8.372], [0.285, 3.477, 9.931], [10.083, 3.88, 5.989], [3.94, 4.804, 12.632], [9.359, 0.531, 8.716], [7.016, 2.098, 5.866], [4.957, 0.007, 5.967], [5.346, 5.989, 5.418], [6.513, 0.741, 8.336], [1.21, 9.049, 8.0], [5.143, 7.518, 6.027], [9.977, 2.309, 6.335], [6.882, 7.233, 10.34], [7.459, 4.418, 17.897], [9.362, 2.772, 12.016], [9.336, 6.486, 6.05], [7.905, 10.429, 8.355], [3.617, 0.7, 10.408], [2.366, 6.455, 7.244], [0.948, 1.643, 6.0], [4.982, 8.946, 9.961], [6.081, 0.926, 9.895], [7.331, 5.355, 7.115], [8.069, 6.781, 13.293], [8.602, 1.874, 5.526], [5.302, 2.678, 12.822], [1.222, 7.476, 7.79], [6.362, 3.542, 5.466], [3.753, 7.246, 6.89], [2.174, 0.802, 6.68], [5.309, 7.431, 10.516], [5.979, 4.816, 6.396], [10.334, 9.829, 8.275], [5.356, 10.391, 7.565], [4.13, 4.898, 8.992], [1.809, 9.721, 6.652], [10.434, 7.862, 13.182], [5.017, 3.916, 11.717], [3.577, 0.885, 5.86], [9.314, 1.085, 10.236], [4.04, 3.793, 10.233], [8.121, 5.796, 14.596], [8.545, 7.534, 8.245], [8.245, 5.386, 20.737], [7.427, 6.226, 16.029], [2.993, 6.505, 21.034], [1.341, 7.163, 16.386], [4.612, 3.961, 17.955], [9.995, 1.253, 21.035], [3.066, 9.013, 17.602], [8.243, 7.912, 20.545], [10.114, 6.296, 18.642], [4.743, 3.921, 22.134], [4.735, 2.664, 20.551], [6.493, 7.877, 22.497], [2.993, 1.256, 21.035], [0.782, 0.91, 16.46], [6.495, 6.503, 21.029], [4.742, 9.17, 22.132], [2.996, 5.071, 22.564], [9.669, 5.852, 15.247], [5.203, 10.253, 12.21], [1.24, 7.911, 20.548], [8.036, -0.18, 18.548], [3.28, 8.032, 15.864], [4.832, 2.086, 18.148], [6.496, 5.069, 22.557], [1.241, 2.662, 20.553], [6.419, 9.261, 18.189], [6.211, 2.839, 14.606], [6.494, 1.254, 21.034], [9.994, 2.626, 22.505], [2.991, 7.878, 22.503], [6.493, 10.318, 22.56], [2.994, 10.32, 22.561], [4.743, 0.139, 20.742], [8.243, 2.661, 20.55], [7.63, 4.3, 14.291], [9.636, 1.834, 15.872], [3.907, 8.912, 12.96], [1.148, 0.458, 18.279], [4.81, 8.101, 18.529], [3.033, 6.125, 14.732], [6.106, 6.555, 18.854], [1.243, 9.167, 22.132], [8.244, 9.166, 22.13], [9.994, 10.316, 22.562], [3.064, 1.231, 18.758], [3.041, 6.802, 18.958], [8.556, 0.192, 16.73], [0.958, 6.658, 14.435], [8.348, 9.45, 13.103], [8.244, 0.137, 20.743], [9.078, 5.286, 17.239], [5.797, 5.361, 17.266], [9.993, 7.875, 22.5], [1.253, 7.509, 18.378], [0.945, 5.006, 13.376], [8.245, 3.92, 22.13], [6.699, 1.355, 18.852], [9.992, 5.069, 22.559], [1.437, 2.877, 12.102], [1.244, 3.918, 22.137], [4.767, 7.066, 16.745], [6.492, 2.629, 22.502], [9.844, 1.13, 18.925], [1.244, 0.135, 20.742], [1.246, 5.384, 20.744], [2.992, 2.628, 22.507], [9.995, 6.503, 21.03], [4.735, 7.914, 20.548], [10.772, 9.206, 18.314], [4.742, 5.388, 20.742], [2.282, 9.551, 11.865], [7.808, 1.583, 14.643], [1.12, 7.745, 10.688], [2.199, 8.39, 14.143], [5.433, 1.899, 16.238], [7.053, 9.837, 15.122], [7.812, 1.171, 12.0], [0.983, 9.437, 13.219], [10.664, 2.566, 14.403], [4.586, 9.121, 14.795], [8.165, 4.353, 11.55], [5.055, 4.52, 15.162], [8.24, 2.88, 18.727], [2.746, 2.331, 9.587], [2.071, 4.822, 11.583]]}, "run_times": ["melt and quench of 2 cells with the learned potential PET-MAD, 64 runs (157 atoms): 3,296 to 5,521 s each on 4 vCPUs (AMD EPYC, Intel Xeon).", "r²SCAN relaxation, 126 runs (157 atoms): 100 to 691 s each on 16 vCPUs (AMD EPYC, Intel Xeon).", "HSE06 single point, 4 runs (157 atoms): 333 to 671 s each on 16 vCPUs (AMD EPYC, Intel Xeon)."]}